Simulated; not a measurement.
{"formula": "TeO3", "space_group": "R-3c", "property": "Seebeck coefficient against doping and temperature", "of": {"carriers": "electrons"}, "method": {"name": "Boltzmann equation at a constant relaxation time, on r²SCAN's bands with spin–orbit coupling", "program": "The DFT code and BoltzTraP2 26.3.1", "known_error": "In our only tests with gaps over 1 eV in r²SCAN, on three oxides and TiCoSb, whose gaps reach 2.2 eV, it fell short of all 14 measured coefficients, typically by a third."}, "notes": ["BoltzTraP2 interpolated the bands from 120 k-points that symmetry leaves distinct, and misses further points near the edges by about 1 meV.", "Each mass is that of one parabolic band with as many electrons and the same conductivity or Seebeck coefficient.", "The values without an axis are for grains of all orientations side by side.", "While one sign of carrier conducts, the coefficient depends on how the relaxation time changes with energy, and not on its length. The second set of values has scattering in proportion to the density of states, which in doped crystals missed measurements by more, nearly always falling short, and sometimes had the wrong sign.", "The highest power factor is sought among the dopings of 10¹⁷ to 10²¹ per cm³ that give the coefficient the carriers' own sign, and leave the Fermi level within 0.5 eV of the gap.", "Doping only moves the Fermi level in the static crystal's bands, which is crude at 10²¹ per cm³. Phonon drag and polarons are left out, and whether the crystal can be so doped or so heated isn't calculated.", "The remaining notes are on the crystal's structure and ground state.", "The gap in r²SCAN is typically 20 to 30% too narrow, by our tests."], "caution": "Some of these results are doubtful; see the notes after them.", "structure": {"cell": {"a": 4.945, "c": 13.079}, "sites": [["Te", "6b", 0, 0, 0], ["O", "18e", 0.3644, 0, 0.25]], "relaxed_in": "r²SCAN", "starting_structure": "a measured one from the Crystallography Open Database"}, "values": {"net_doping_per_cm3": [1e+18, 1e+19, 1e+20, 1e+21], "seebeck_coefficient_microvolt_per_K": {"300 K": [-414, -222, -75, null], "600 K": [-507, -311, -136, null], "900 K": [-564, -367, -183, -64]}, "seebeck_coefficient_with_scattering_by_density_of_states_microvolt_per_K": {"300 K": [-360, -174, -44, null], "600 K": [-451, -256, -89, null], "900 K": [-504, -307, -127, -22]}, "seebeck_coefficient_by_axis_microvolt_per_K": {"a": {"300 K": [-413, -222, -74, null], "600 K": [-505, -310, -134, null], "900 K": [-561, -364, -180, -61]}, "c": {"300 K": [-414, -223, -77, null], "600 K": [-509, -314, -139, null], "900 K": [-568, -371, -187, -69]}}, "conductivity_over_relaxation_time_1e18_per_ohm_m_s": {"300 K": [0.051, 0.5, 4.6, null], "600 K": [0.047, 0.47, 4.4, null], "900 K": [0.044, 0.44, 4.1, 31]}, "conductivity_over_relaxation_time_by_axis_1e18_per_ohm_m_s": {"a": {"300 K": [0.045, 0.44, 4.0, null], "600 K": [0.041, 0.41, 3.8, null], "900 K": [0.038, 0.38, 3.6, 25]}, "c": {"300 K": [0.062, 0.62, 5.7, null], "600 K": [0.059, 0.58, 5.5, null], "900 K": [0.055, 0.55, 5.3, 43]}}, "fermi_level_above_the_conduction_band_bottom_eV": {"300 K": [-0.06, 0.01, 0.13, null], "600 K": [-0.18, -0.05, 0.11, null], "900 K": [-0.32, -0.13, 0.08, 0.5]}, "conductivity_mass_in_electron_masses": {"300 K": [0.56, 0.56, 0.62, null], "600 K": [0.6, 0.6, 0.64, null], "900 K": [0.64, 0.65, 0.68, 0.9]}, "seebeck_mass_in_electron_masses": {"300 K": [0.54, 0.54, 0.56, null], "600 K": [0.55, 0.56, 0.58, null], "900 K": [0.58, 0.58, 0.59, 0.73]}, "highest_power_factor_over_relaxation_time_1e10_W_per_m_K2_s": {"300 K": 3.0, "600 K": 8.1, "900 K": 15}, "doping_at_that_power_factor_per_cm3": {"300 K": 3e+19, "600 K": 1e+20, "900 K": 2e+20}, "seebeck_coefficient_at_that_power_factor_microvolt_per_K": {"300 K": -134, "600 K": -134, "900 K": -132}, "gap_of_these_bands_eV": 1.96}, "ground_state": {"method": "r²SCAN", "program": "dft", "energy_above_hull_meV_per_atom": 0, "magnetic_order": "none"}, "notes_on_the_results": {"notes": ["The bands have a gap of 1.96 eV, against a gap of 1.96 eV without spin–orbit coupling.", "Within 0.3 eV of their bottom, the conduction bands have minima at Γ (one valley).", "A null Seebeck coefficient at one doping is where the Fermi level would lie over 0.5 eV beyond the gap, which wasn't calculated."]}, "run_times": {"this_property": ["r²SCAN+SOC single point with band energies, 2 runs (8 atoms, 100 k-points): 10 s (bands at 49 k-points) and 13 s (bands at 81 k-points) on 16 vCPUs (AMD EPYC).", "r²SCAN+SOC single point with band energies (8 atoms, 100 k-points, bands at 18 k-points): 14 s on 4 vCPUs (AMD EPYC).", "BoltzTraP2, band interpolation and Boltzmann transport (8 atoms, 8 bands, 120 irreducible k-points): 15 s on 4 vCPUs (Intel Xeon).", "BoltzTraP2, band interpolation and search for valleys (8 atoms, 8 bands, 120 irreducible k-points): 4 s on 4 vCPUs (Intel Xeon).", "Together these used 8.3 vCPU-minutes."]}}